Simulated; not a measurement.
{"property": "formation energy and charge levels of a defect in a 2D semiconductor or insulator", "host": "monolayer WS₂ (2H)", "formula": "WS2", "defect": "vanadium (V) on a site of W beside C on a site of S", "symbol": "V_W–C_S", "series": ["Atoms on a site of W, beside C on a site of S, in monolayer WS₂, with what is put in changing", "Monolayers with V on the site of a cation beside C on the site of an anion, with the host changing"], "method": "Plane-wave PAW DFT in our DFT code, on a free-standing monolayer that repeats only in its plane, with no symmetry and no vibrations. r²SCAN+rVV10 made 85 rough relaxations in a cell of 48 sites at one k-point, from different sites, remade bonds, random moves and net spins, and from the lowest neutral shapes among 120 relaxations in the learned potential PET-MAD and in another. r²SCAN+rVV10 relaxed the lowest few at each charge in the main cell of 108 sites at Γ, and HSE06, which has no dispersion here, relaxed the lowest few of those, and each charge's shape at the next. r²SCAN+rVV10 also tried HSE06's lowest. rev-vdW-DF2 relaxed only r²SCAN+rVV10's lowest, or failing that HSE06's. Each of these three functionals has its own lattice, which is held. Forces were brought under 0.025 eV/Å. The charges from −2 to +2 were tried. The screened hybrid is a single point on HSE06's structure. It is r²SCAN with a share of exact exchange that follows the sheet's calculated screening, from 7% at short range to 100% at long range. Spin–orbit coupling is only in the values that name it, which are single points with any moment along the normal. Each listed charge's lowest state in the main cell was tested by our DFT code's search for lower electronic states. A charged cell is corrected to a lone defect by our own form of the dielectric-slab correction (after Komsa and others, Phys. Rev. X 4, 031044), with r²SCAN+rVV10's static polarisabilities and the far atoms' potentials.", "lab_check_and_known_error": "This kind missed its lab check for levels, sites and ionisation energies, and passed it for the type of doping. The levels were measured by tunnelling in Mo and W dichalcogenides on substrates, while these sheets are free, and are themselves uncertain by 0.1 to 0.35 eV. With spin–orbit shifts added, HSE06's one-electron levels missed 21 measured depths by 0.30 eV on average (14% of the gap, against a mark of 10%), mostly by being shallower, and ordered 87% of clearly different pairs rightly. Its charge transition levels missed 12 by 0.29 eV (15%), the screened hybrid's by 0.27 (14%), and both ordered only 55% rightly. HSE06 had the measured type of doping in 24 of 26 cases, and the site, shape or spin in 10 of 14, some of them measured on thicker crystals, and two hosts' ionisation energies missed by 3% on average. Before doubtful measurements were set aside those were 25 of 29, 10 of 15 and, for three hosts, 6%. No formation energy was checked against a measurement. In r²SCAN+rVV10, and mostly in Mo and W dichalcogenides, a cell about twice as large moved formation energies and levels by 0.02 eV on average (under 1% of the mean energy or gap), though a shallow carrier's can move by 0.2. In that functional VASP repeated 49 formation energies to 0.02 eV on average (0.7% of their mean size), and 99 levels to under 0.01 eV (0.3% of the gap). In 59 cases from across this kind, a search with three times the starts found an HSE06 state that was over 0.1 eV lower (4% of a typical gap) at 10 of 195 charges, by up to 0.85 eV, though at none in a Mo or W dichalcogenide.", "definitions": "A defect counts as named while its guests stay near their sites and no other atom leaves its own by most of a bond. Other defects of the same atoms, such as swaps, weren't searched in full. Charge transition levels are thermodynamic, between the lowest shapes and spins found at each charge, and include the weakly screened energy of charging a sheet in vacuum. Of the band gaps, only the screened hybrid's and G₀W₀'s have that energy too, so a level just beyond another method's edge (a negative depth) can be inside a free sheet's gap. The screened hybrid's depths can be a few tenths of an eV too large, as its gap is mostly wider than G₀W₀'s and lacks spin–orbit coupling. A substrate or a dielectric would narrow the gap, and make donors and acceptors shallower. A carrier spreads over the cell if its mean weight on the outer half of the atoms is over 60% of that on all. A charge that is only such a carrier isn't counted, and a method that doesn't hold a charge has no value for its levels. A defect that is positive at mid-gap acts as a donor, and one that is negative as an acceptor, while a neutral one may still be a deep trap. There two charges are given where a level lies within 0.1 eV, and a neutral defect's spread carrier counts as given up. The screening length is 2π times the in-plane polarisability. One-electron levels are Kohn–Sham eigenvalues above that method's valence band, aligned by the far atoms with no charge correction. They're among the ten bands on either side of the last filled one, less those that spread over the cell. Without spin or spin–orbit coupling each holds two electrons. HSE06's solid reservoirs have r²SCAN+rVV10's cells, which are scaled to its own minimum unless they hold layers, chains or molecules. In a limit that is rich in one of the host's elements, the monolayer sets the other's, and no further compound is considered. A method in which the monolayer is unstable against its elements has no such limits. Heights count from the bent sheet, and nearest atoms are in Å from the defect's middle, with z along the normal. Moments are Hirshfeld's. A small v is a vacancy.", "notes": ["HSE06 suits metals poorly, so its formation energies that rest on metallic vanadium are less sure, though the levels don't rest on that. In HSE06, r²SCAN+rVV10 and rev-vdW-DF2 that metal has a cohesion of about 3.5, 4.9 and 5.6 eV an atom.", "In HSE06 the level to the charge +2 lies well inside the valence band, and isn't listed.", "In the screened hybrid the charge -2 is stable over less than 0.15 eV, which is within the method's error."], "host_values": {"lattice_constants_Å": {"HSE06": [3.159], "r²SCAN+rVV10": [3.17], "rev-vdW-DF2": [3.173]}, "bonds_in_HSE06_Å": {"W–S": [2.4]}, "band_gap_eV": {"HSE06": 2.36, "screened hybrid": 2.93, "r²SCAN+rVV10": 1.97, "rev-vdW-DF2": 1.86, "r²SCAN+rVV10 with spin–orbit coupling": 1.71, "G₀W₀ from r²SCAN, on HSE06's structure": 2.7}, "valence_band_from_the_vacuum_eV": {"HSE06": -6.11, "screened hybrid": -6.43, "r²SCAN+rVV10": -5.95, "rev-vdW-DF2": -5.93, "r²SCAN+rVV10 with spin–orbit coupling": -5.72}, "static_screening_length_in_r²SCAN+rVV10_Å": 37.7, "formation_energy_eV_per_formula_unit": {"HSE06": -2.74, "r²SCAN+rVV10": -2.55, "rev-vdW-DF2": -2.49}}, "formation_energy_when_neutral_eV": {"from non-magnetic bcc V, graphite, bcc W and α-S": {"HSE06": 3.72, "r²SCAN+rVV10": 3.62, "rev-vdW-DF2": 3.64}, "on the two limits": "They are lower bounds, since a guest's own compounds with the host's elements may form first, which can raise them by several eV.", "W-rich, with V from non-magnetic bcc V and C from graphite": {"HSE06": 2.35, "r²SCAN+rVV10": 2.34, "rev-vdW-DF2": 2.4}, "S-rich, with V from non-magnetic bcc V and C from graphite": {"HSE06": 0.98, "r²SCAN+rVV10": 1.07, "rev-vdW-DF2": 1.15}}, "energy_to_part_it_into_its_two_neutral_defects_eV": {"HSE06": 0.28, "r²SCAN+rVV10": 0.14, "rev-vdW-DF2": 0.08}, "charge_with_the_Fermi_level_at_mid_gap": {"HSE06": "-1", "screened hybrid": "-1", "r²SCAN+rVV10": "-1", "rev-vdW-DF2": "-1"}, "charges_stable_within_the_gap": {"HSE06": [0, -1], "screened hybrid": [1, 0, -1, -2]}, "charge_transition_levels": [{"transition": "(+1/0)", "from_the_vacuum_eV": {"HSE06": -6.15, "screened hybrid": -6.17, "r²SCAN+rVV10": -6.12, "rev-vdW-DF2": -6.18, "r²SCAN+rVV10 with spin–orbit coupling": -6.05}, "above_the_valence_band_eV": {"HSE06": -0.03, "screened hybrid": 0.26, "r²SCAN+rVV10": -0.17, "rev-vdW-DF2": -0.25, "r²SCAN+rVV10 with spin–orbit coupling": -0.33}, "below_the_conduction_band_eV": {"HSE06": 2.4, "screened hybrid": 2.66, "r²SCAN+rVV10": 2.15, "rev-vdW-DF2": 2.11, "r²SCAN+rVV10 with spin–orbit coupling": 2.04}}, {"transition": "(0/-1)", "from_the_vacuum_eV": {"HSE06": -5.13, "screened hybrid": -5.17, "r²SCAN+rVV10": -5.16, "rev-vdW-DF2": -5.28, "r²SCAN+rVV10 with spin–orbit coupling": -5.14}, "above_the_valence_band_eV": {"HSE06": 0.99, "screened hybrid": 1.26, "r²SCAN+rVV10": 0.79, "rev-vdW-DF2": 0.65, "r²SCAN+rVV10 with spin–orbit coupling": 0.58}, "below_the_conduction_band_eV": {"HSE06": 1.38, "screened hybrid": 1.67, "r²SCAN+rVV10": 1.18, "rev-vdW-DF2": 1.21, "r²SCAN+rVV10 with spin–orbit coupling": 1.13}}, {"transition": "(-1/-2)", "from_the_vacuum_eV": {"HSE06": -3.45, "screened hybrid": -3.55, "r²SCAN+rVV10": -3.53, "rev-vdW-DF2": -3.52, "r²SCAN+rVV10 with spin–orbit coupling": -3.53}, "above_the_valence_band_eV": {"HSE06": 2.66, "screened hybrid": 2.89, "r²SCAN+rVV10": 2.42, "rev-vdW-DF2": 2.41, "r²SCAN+rVV10 with spin–orbit coupling": 2.2}, "below_the_conduction_band_eV": {"HSE06": -0.3, "screened hybrid": 0.04, "r²SCAN+rVV10": -0.45, "rev-vdW-DF2": -0.54, "r²SCAN+rVV10 with spin–orbit coupling": -0.49}}], "agreement_of_the_methods": "HSE06, r²SCAN+rVV10 and rev-vdW-DF2 agree on the sign of the formation energy from the elements, and span 0.10 eV, or 3% of the largest. HSE06, screened hybrid, r²SCAN+rVV10 and rev-vdW-DF2 agree on its charge at mid-gap. From the vacuum, the 4 functionals' (+1/0) levels span 0.06 eV, or 3% of HSE06's gap. From the vacuum, the 4 functionals' (0/-1) levels span 0.15 eV, or 6% of HSE06's gap. From the vacuum, the 4 functionals' (-1/-2) levels span 0.10 eV, or 4% of HSE06's gap.", "states": [{"charge": 1, "method": "HSE06", "net_spin_μB": 2, "structure": "One V lies 0.06 Å along the normal and 0.11 Å sideways from a site of W, with 1 C at 1.96 Å, 5 S at 2.34 (×4) and 2.39 Å and 6 W at 3.08 (×2), 3.19 (×2) and 3.35 (×2) Å. One C lies 1.05 Å inwards and 0.06 Å sideways from a site of S, with 1 V at 1.96 Å, 1 S at 2.02 Å and 2 W at 2.03 Å. The two sites are 2.40 Å apart. The V and the C are 1.96 Å apart.", "largest_moments_μB": ["V 0.89", "W 0.21", "W 0.21", "W 0.15", "W 0.15"], "Bader_charges_e": ["V +1.48", "C -0.98"], "one_electron_levels_in_the_gap_eV": {"HSE06": ["1.54: up, empty, 51% on W, 23% on S, 22% on V", "1.97: up, empty, 50% on W, 25% on V, 23% on S", "2.29: up, empty, 54% on W, 28% on S, 17% on V", "0.57: down, empty, 57% on W, 31% on S, 8% on V", "0.72: down, empty, 49% on W, 32% on S, 13% on V, 6% on C"], "r²SCAN+rVV10 with spin–orbit coupling": ["0.08: empty", "0.19: empty", "1.17: empty", "1.43: empty", "1.64: empty"]}, "charge_correction_eV": 0.78, "nearest_atoms": ["V 0.00 -0.94 -0.11", "C 0.00 0.94 0.45", "S 0.00 0.96 -1.57", "W 1.65 1.98 -0.13", "W -1.65 1.98 -0.13", "S 1.55 -1.70 1.47", "S -1.55 -1.70 1.47", "S 1.61 -1.77 -1.60", "S -1.61 -1.77 -1.60", "W 1.59 -3.57 -0.03", "W -1.59 -3.57 -0.03", "S 3.11 1.00 1.50", "S -3.11 1.00 1.50", "S -1.56 3.70 1.50", "S 1.56 3.71 1.50", "W 3.18 -0.85 -0.05", "W -3.18 -0.85 -0.05"], "next_states_found": [{"higher_by_eV": {"HSE06": 0.08}, "net_spin_μB": 0, "structure": "One V lies 0.05 Å along the normal and 0.11 Å sideways from a site of W, with 1 C at 1.95 Å, 5 S at 2.33 (×2), 2.35 (×2) and 2.40 Å and 6 W at 3.08 (×2), 3.17, 3.20, 3.33 and 3.36 Å. One C lies 1.07 Å inwards and 0.06 Å sideways from a site of S, with 1 V at 1.95 Å, 1 S at 2.00 Å and 2 W at 2.02 and 2.04 Å. The two sites are 2.40 Å apart. The V and the C are 1.95 Å apart. Its moments are opposed (a broken-symmetry state), so this isn't a true gap between multiplets."}]}, {"charge": 0, "method": "HSE06", "net_spin_μB": 1, "structure": "One V lies 0.05 Å along the normal and 0.08 Å sideways from a site of W, with 1 C at 2.00 Å, 5 S at 2.34 (×4) and 2.37 Å and 6 W at 3.09 (×2), 3.19 (×2) and 3.29 (×2) Å. One C lies 1.00 Å inwards from a site of S, with 1 V at 2.00 Å, 2 W at 2.00 Å and 1 S at 2.08 Å. The two sites are 2.40 Å apart. The V and the C are 1.99 Å apart.", "largest_moments_μB": ["V 0.74"], "Bader_charges_e": ["V +1.48", "C -0.97"], "one_electron_levels_in_the_gap_eV": {"HSE06": ["0.09: up, filled, 60% on W, 29% on S, 9% on V", "1.88: up, empty, 55% on W, 22% on V, 21% on S", "0.16: down, filled, 61% on W, 30% on S, 7% on V", "0.88: down, empty, 51% on W, 29% on S, 12% on V, 8% on C"], "r²SCAN+rVV10 with spin–orbit coupling": ["0.30: empty", "1.41: empty", "1.63: empty", "1.68 (×2): empty"]}, "nearest_atoms": ["V 0.00 -0.95 -0.10", "C 0.00 0.95 0.50", "W 1.66 1.89 -0.12", "W -1.66 1.88 -0.12", "S 0.00 0.90 -1.57", "S 1.55 -1.74 1.46", "S -1.55 -1.74 1.46", "S -1.60 -1.81 -1.59", "S 1.60 -1.81 -1.59", "W -1.60 -3.60 -0.02", "W 1.60 -3.60 -0.02", "S -1.56 3.64 1.50", "S 1.57 3.64 1.50", "S 3.14 0.95 1.51", "S -3.14 0.95 1.51", "W -3.18 -0.87 -0.05", "W 3.18 -0.87 -0.05", "W 0.00 4.59 -0.05"]}, {"charge": -1, "method": "HSE06", "net_spin_μB": 0, "structure": "One V lies 0.06 Å along the normal and 0.06 Å sideways from a site of W, with 1 C at 1.93 Å, 5 S at 2.33 (×4) and 2.37 Å and 6 W at 3.11 (×2), 3.16 (×2) and 3.23 (×2) Å. One C lies 0.89 Å inwards and 0.09 Å sideways from a site of S, with 1 V at 1.93 Å and 2 W at 2.03 Å. The two sites are 2.40 Å apart. The V and the C are 1.94 Å apart.", "Bader_charges_e": ["V +1.48", "C -0.97"], "one_electron_levels_in_the_gap_eV": {"HSE06": ["0.26: filled, 46% on W, 29% on S, 19% on V, 6% on C", "0.31: filled, 58% on W, 30% on S, 9% on V", "2.29: empty, 41% on S, 27% on W, 26% on C, 6% on V"], "r²SCAN+rVV10 with spin–orbit coupling": ["0.03 (×2): filled", "0.21 (×2): filled", "1.35 (×2): empty"]}, "charge_correction_eV": 0.78, "nearest_atoms": ["V 0.00 -0.90 -0.10", "C 0.00 0.90 0.62", "W -1.61 1.90 -0.11", "W 1.61 1.90 -0.11", "S 0.00 0.93 -1.62", "S 1.52 -1.69 1.47", "S -1.52 -1.69 1.47", "S 1.57 -1.77 -1.60", "S -1.57 -1.77 -1.60", "W 1.59 -3.56 -0.03", "W -1.59 -3.56 -0.03", "S 1.56 3.68 1.50", "S -1.56 3.68 1.50", "S 3.11 0.98 1.51", "S -3.11 0.98 1.51", "W 3.16 -0.84 -0.05", "W -3.16 -0.84 -0.05"], "next_states_found": [{"higher_by_eV": {"HSE06": 0.7}, "net_spin_μB": 2, "structure": "One V lies 0.07 Å along the normal from a site of W, with 1 C at 2.13 Å, 5 S at 2.35 (×4) and 2.38 Å and 6 W at 3.09 (×2) and 3.17 (×4) Å. One C lies 0.60 Å inwards and 0.06 Å sideways from a site of S, with 2 W at 2.00 Å and 1 V at 2.13 Å. The two sites are 2.40 Å apart. The V and the C are 2.13 Å apart."}]}, {"charge": -2, "method": "HSE06", "net_spin_μB": 1, "structure": "One V lies 0.05 Å along the normal and 0.07 Å sideways from a site of W, with 1 C at 1.97 Å, 5 S at 2.36 Å and 6 W at 3.04 (×2), 3.15 (×2) and 3.20 (×2) Å. One C lies 0.61 Å inwards and 0.05 Å sideways from a site of S, with 1 V at 1.97 Å and 2 W at 2.04 Å. The two sites are 2.40 Å apart. The V and the C are 1.97 Å apart.", "largest_moments_μB": ["C 0.48", "V -0.09", "S 0.08"], "Bader_charges_e": ["V +1.49", "C -1.06"], "one_electron_levels_in_the_gap_eV": {"HSE06": ["0.16: up, filled, 51% on W, 33% on S, 11% on V, 6% on C", "0.36: up, filled, 52% on W, 27% on S, 14% on V, 7% on C", "0.39: up, filled, 57% on W, 29% on S, 10% on V", "1.11: up, filled, 35% on S, 34% on W, 24% on C, 7% on V", "0.23: down, filled, 45% on W, 33% on S, 19% on V", "0.40 (×2): down, filled, 52% on W, 28% on S, 15% on V, 5% on C"], "r²SCAN+rVV10 with spin–orbit coupling": ["0.01: filled", "0.05: filled", "0.11: filled", "0.17: filled", "0.33: filled", "0.36: filled", "0.91: filled"]}, "charge_correction_eV": 3.19, "nearest_atoms": ["V 0.00 -0.85 -0.10", "C 0.00 0.85 0.89", "W -1.53 1.78 -0.09", "W 1.53 1.78 -0.09", "S 1.51 -1.76 1.47", "S -1.51 -1.76 1.47", "S 1.55 -1.82 -1.58", "S -1.55 -1.82 -1.58", "S 0.00 0.87 -1.73", "S -1.55 3.58 1.51", "S 1.55 3.58 1.51", "S 3.10 0.90 1.51", "S -3.10 0.90 1.51", "W 1.57 -3.64 -0.02", "W -1.57 -3.64 -0.02", "W 3.15 -0.92 -0.04", "W -3.15 -0.92 -0.04"]}], "run_times": ["r²SCAN+rVV10 single point in our DFT code (48 atoms): 13 s on 4 vCPUs (AMD EPYC).", "r²SCAN+rVV10 rough relaxations of the search, up to eight in turn, in our DFT code, 20 runs (48 atoms): 41 to 1,472 s each on 4 vCPUs (AMD EPYC, Intel Xeon).", "relaxations with a learned potential, and not DFT (48 atoms): 10 s on one shared H100.", "relaxations with the learned potential PET-MAD, and not DFT (48 atoms): 173 s on 16 vCPUs (AMD EPYC).", "r²SCAN+rVV10 single point in our DFT code, 7 runs (108 atoms): 21 to 208 s each on 16 vCPUs (AMD EPYC, Intel Xeon).", "r²SCAN+rVV10 relaxation in our DFT code, 8 runs (108 atoms): 40 to 243 s each on 16 vCPUs (AMD EPYC, Intel Xeon).", "HSE06 single point in our DFT code (108 atoms): 15 s on one H200.", "HSE06 relaxation in our DFT code, 6 runs (108 atoms): 13 to 20 s each on one H200.", "HSE06 relaxation in our DFT code, 7 runs (108 atoms): 16 to 27 s each on one H100.", "HSE06 search for a lower electronic state in our DFT code (108 atoms): 1,051 s on 32 vCPUs (Intel Xeon).", "r²SCAN+rVV10 search for a lower electronic state in our DFT code, 6 runs (108 atoms): 138 to 432 s each on 16 vCPUs (AMD EPYC, Intel Xeon).", "screened hybrid single point in our DFT code (108 atoms): 20 s on one H200.", "screened hybrid single point with a search for a lower electronic state in our DFT code (108 atoms): 88 s on one H100.", "rev-vdW-DF2 single point in our DFT code (108 atoms): 19 s on 16 vCPUs (AMD EPYC).", "rev-vdW-DF2 relaxation with a search for a lower electronic state in our DFT code, 5 runs (108 atoms): 52 to 249 s each on 16 vCPUs (AMD EPYC, Intel Xeon).", "r²SCAN+rVV10 spin–orbit single point in our DFT code (108 atoms): 9 s on one H200.", "r²SCAN+rVV10 spin–orbit single point with a search for a lower electronic state in our DFT code (108 atoms): 29 s on one H100.", "HSE06 search for a lower electronic state in our DFT code, 2 runs (108 atoms): 42 to 56 s each on one H200.", "screened hybrid single point with a search for a lower electronic state in our DFT code, 3 runs (108 atoms): 36 to 75 s each on one H200.", "r²SCAN+rVV10 spin–orbit single point with a search for a lower electronic state in our DFT code, 3 runs (108 atoms): 19 to 35 s each on one H200.", "HSE06 search for a lower electronic state in our DFT code, 2 runs (108 atoms): 42 to 43 s each on one H100.", "screened hybrid single point with a search for a lower electronic state in our DFT code (108 atoms): 1,965 s on 32 vCPUs (Intel Xeon).", "r²SCAN+rVV10 spin–orbit single point with a search for a lower electronic state in our DFT code (108 atoms): 289 s on 32 vCPUs (AMD EPYC)."]}